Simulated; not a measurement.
{"formula": "Rb2Mn(SeO4)2·6H2O", "space_group": "P2_1/c", "property": "magnetic ground state among collinear orders", "method": {"name": "r²SCAN+U (U = 1.7 eV on Mn)", "program": "dft", "known_error": "On oxides and halides with a U in our tests, it told rightly whether a magnet has a net moment or is an antiferromagnet in 158 of 184, missed measured ordered moments by 0.3 μB on average, and gave an order to 10 of 11 that really have none. Its competing phases and elements may have used any of our builds. Put on one zero, their energies agreed within 0.13 meV per atom in nine of ten, but about one magnetic run in fifty ended in another state."}, "notes": ["The moments are spins alone, and a site's is that within a sphere whose radius is about 0.4 of its atom's shortest bond.", "In our tests on oxides of divalent Mn or Ni, the gap in r²SCAN with a U was mostly too narrow, by up to 1.8 eV."], "caution": "Some of these results are doubtful; see the notes after them.", "values": {"magnetic_order": "ferromagnetic", "kind_of_order_is_decided_in_this_method": false, "net_moment_μB_per_formula_unit": 5.0, "magnetisation_T": 0.16, "site_moments_μB": {"Mn": 4.27}, "list_of_orders": [{"order": "spins opposed in none of the Mn–Mn pairs at 6.39 Å and all at 7.91 Å", "energy_meV_per_magnetic_atom": 0.0}, {"order": "parallel spins", "energy_meV_per_magnetic_atom": 0}, {"order": "spins opposed in none of the Mn–Mn pairs at 6.39 Å and half at 7.91 Å", "energy_meV_per_magnetic_atom": 0.0}, {"order": "spins opposed in all of the Mn–Mn pairs at 6.39 Å and all at 7.91 Å", "energy_meV_per_magnetic_atom": 0.1}]}, "structure": {"cell": {"a": 6.385, "b": 12.716, "c": 9.4, "beta": 104.86}, "sites": [["Rb", "4e", 0.3433, 0.156, 0.6364], ["Mn", "2a", 0, 0, 0], ["H", "4e", 0.0077, 0.6884, 0.6516], ["H", "4e", 0.0746, 0.5999, 0.7716], ["H", "4e", 0.1001, 0.1266, 0.2489], ["H", "4e", 0.321, 0.0907, 0.2165], ["H", "4e", 0.3348, 0.6432, 0.5243], ["H", "4e", 0.345, 0.5618, 0.4012], ["Se", "4e", 0.2711, 0.6357, 0.0931], ["O", "4e", 0.0221, 0.1152, 0.8262], ["O", "4e", 0.0392, 0.678, 0.1202], ["O", "4e", 0.1713, 0.1125, 0.1702], ["O", "4e", 0.2294, 0.5666, 0.9409], ["O", "4e", 0.3016, 0.5698, 0.4936], ["O", "4e", 0.3992, 0.5602, 0.2312], ["O", "4e", 0.4296, 0.7368, 0.0854]], "relaxed_in": "r²SCAN+U (U = 1.7 eV on Mn)", "starting_structure": "a calculated one from the Materials Project"}, "ground_state": {"method": "r²SCAN+U", "program": "dft", "energy_above_hull_meV_per_atom": 0}, "notes_on_the_results": {"notes": ["By their coarse meshes of k-points, the list's energies can be several meV off.", "The lowest orders that were compared lie within 1 meV per magnetic atom of each other, so in this method the crystal would order only below about 10 K, if at all, unless other pairs of spins couple more strongly.", "The magnetic order is undecided, since the lowest states are too close to rank with confidence. One of them has opposed spins and no net moment, and the values are for another.", "This is the lowest state found from six collinear starts. The list's distances and energies, per Mn, are from rougher runs with fewer k-points, on the structure relaxed from parallel spins. With the full k-points, and relaxed only where that promised a gain, the best other state lies within 0.1 meV per Mn of it. In the rougher runs, an opposed order at +0.1 meV per Mn has a gap in r²SCAN+U that is 0.05 eV wider than parallel spins'. The list leaves out further states, from +0.1 up."]}}